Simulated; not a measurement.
{"formula": "ScAlO3", "space_group": "Pnma", "property": "point defect", "of": {"defect": "Al on Sc's site"}, "method": {"name": "DD-RSH-CAM supercell at one k-point, with the atoms held where r²SCAN left them after a search in PBEsol, and corrected for its size", "program": "VASP 6.6.1, with our DFT code for the band gap and the permittivities, and pydefect 0.10.1 for the correction", "known_error": "This sort of defect wasn't checked systematically, but donors' levels deeper than 0.1 eV were 0.4 eV from measured ones on average, and anion vacancies' 0.2 eV."}, "notes": ["Charges from +2 to −2 were calculated, in a supercell of 80 atoms whose images lie 9.9 Å apart. There, at one mean-value k-point, away from Γ, VASP relaxed 15 defect structures with PBEsol, and then, with r²SCAN, the best at each charge that the defect held. A relaxation stops, often at its first step in the second functional, once it is predicted to gain under 4 meV more in the first or 8 meV in the second, and that gain is counted. One that runs out of steps may have up to 50 meV left. The size correction (after Kumagai and Oba) uses a static permittivity of 16 to 20 by axis.", "An electron that might trap itself beside it wasn't sought. This Al has no valence electron left to give once the defect's charge is 0, so at +2 the further holes are on the host's atoms, some of which may have formed a new bond. Only the nearest neighbours are listed, so longer bonds may be left out.", "The remaining notes are on the crystal's structure and ground state.", "The gap in r²SCAN is typically 20 to 30% too narrow, by our tests."], "caution": "Some of these results are doubtful; see the notes after them.", "structure": {"cell": {"a": 5.223, "b": 7.211, "c": 4.929}, "sites": [["Sc", "4c", 0.0695, 0.25, 0.4784], ["Al", "4a", 0, 0, 0], ["O", "4c", 0.4555, 0.25, 0.6208], ["O", "8d", 0.1947, 0.5617, 0.6915]], "relaxed_in": "r²SCAN", "starting_structure": "a measured one from the Crystallography Open Database"}, "values": {"host_band_gap_eV": 8.24, "stable_charges": [2, 0], "transition_levels": [{"charges": "+2/0", "above_valence_band_eV": 1.48, "below_conduction_band_eV": 6.75}]}, "ground_state": {"method": "r²SCAN", "program": "our DFT code", "energy_above_hull_meV_per_atom": 15, "magnetic_order": "none"}, "notes_on_the_results": {"notes": ["VASP then ran DD-RSH-CAM on three of the defect's structures and on the perfect cell, with the atoms held. Those are the states that were stable in r²SCAN or might become so, and the hybrid hasn't tested any other charge. The valence-band top is the perfect cell's highest level, moved by r²SCAN's step from its k-point to the true top, and the gap of 8.2 eV is DD-RSH-CAM's by our DFT code. DD-RSH-CAM's share of exact exchange falls from 100% at short range to 24% at long range, which is the inverse of the crystal's electronic permittivity, and is half way between at 0.3 Å.", "As the Fermi level rises through the gap, the defect's charge goes from +2 to 0. (+2/0) lies 1.48 eV above the valence-band top and 6.75 eV below the conduction-band bottom. It takes more than one electron at once (negative U), and there the charge +1 lies 0.21 eV higher. No negative state was found to be stable in the gap.", "Counting from the valence-band top, the study from r²SCAN's energies, in HSE06's gap of 6.6 eV, has (+2/+1) unsettled at 0.17 eV; (+1/0) at 0.71 eV. That puts (+1/0) 5.86 eV below HSE06's conduction-band bottom. That study's energy at a charge of +1 isn't plain r²SCAN's, whose self-interaction tends to spread a carrier. The trapped hole's energy is taken from its orbital, as calculated in the same structure without that carrier.", "At a charge of 0, it has 4 O at 1.81 to 1.97 Å, where Sc had 6 O at 2.06 to 2.31 Å (of which 2 O are now 2.62 to 2.67 Å away). At a charge of +2, it has 5 O at 1.84 to 1.92 Å, where Sc had 6 O at 2.06 to 2.31 Å (of which 1 O is now 2.36 Å away), and lies 0.6 Å off the site, and one O atom has moved 1.0 Å towards the defect's site.", "At a charge of +2, DD-RSH-CAM leaves a force of 1.7 eV/Å, net of any in the perfect cell, on an atom, so that state might gain up to some tenths of an eV by relaxing. With self-interaction taken out, the study in r²SCAN traps a hole 0.71 eV from the valence-band top, at a charge of +1. Methods can differ by half an eV or more on such a carrier, even on one structure.", "In the study in r²SCAN, the last hole at a charge of +2 is bound hardly more deeply, if at all, than one that traps itself in the perfect crystal, which gains 0.43 eV with its self-interaction avoided. So it may belong or pass to the host, and that charge may not be stable. In our tests on nine oxides of Zn, Cd or main-group metals, DD-RSH-CAM's gap was always wider than the measured one, by 0.7 eV on average. So this gap may be too wide, and levels may lie nearer one edge or both than is given."]}, "run_times": {"this_property": ["Our DFT code, r²SCAN DFPT permittivity and Born charges with their ground state (20 atoms, 72 k-points, further k-points of its own for the field's response): 7 s on 16 vCPUs (AMD EPYC).", "Our DFT code, RPA@r²SCAN dielectric matrix at one q-point with its ground state (20 atoms, 4 k-points, 774 empty bands, 150 eV screening cutoff): 13 s on 16 vCPUs (AMD EPYC).", "Our DFT code, DD-RSH-CAM single point (20 atoms, 36 k-points): 30 s on 16 vCPUs (AMD EPYC).", "Our DFT code, DD-RSH-CAM's screened stand-in single point with band energies (20 atoms, 36 k-points, bands at 4 k-points): 59 s on 16 vCPUs (AMD EPYC).", "Our DFT code, r²SCAN single point (20 atoms, 72 k-points): 7 s on 4 vCPUs (AMD EPYC).", "Our DFT code, HSE06 single point with band energies (20 atoms, 36 k-points, bands at 4 k-points): 47 s on 16 vCPUs (AMD EPYC).", "Our DFT code, r²SCAN single point with band energies (20 atoms, 96 k-points, bands at 4 k-points): 13 s on 4 vCPUs (AMD EPYC).", "Our DFT code, r²SCAN DFPT Γ-point phonons, permittivity and Born charges with their ground state (20 atoms, 72 k-points, further k-points of its own for the field's response): 28 s on 16 vCPUs (AMD EPYC).", "pydefect, finite-size charge corrections, 25 runs: 2 to 4 s each on 4 vCPUs, summing to 58 s.", "Its runs, timed or not, include those on the perfect crystal, and the semilocal search for the defect's structures."]}}